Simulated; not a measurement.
{"formula": "Co9S8", "space_group": "Fm-3m", "property": "Bader charges", "method": {"name": "r²SCAN, with Bader's analysis of the density", "program": "our DFT code", "known_error": "In our tests on over 100 crystals, our DFT code's and VASP's mean charges of an element differed by 0.01 e in the median, and by about 0.3 e at most, in perchlorates, where our DFT code's match a calculation with all the electrons."}, "notes": ["Sites are numbered by element in the order of the structure's list, and are given only where an element's atoms differ by 0.05 e or more.", "A Bader charge is not an oxidation state: in a salt it's usually smaller, and in an alloy it also counts how the atoms share the space.", "Our own script averages the atoms' charges, and gives any maximum of the density on a bond between two like atoms of a non-metal or metalloid to those atoms.", "Electrons between the atoms, as in an electride, count as an atom's unless the density has a maximum there.", "The remaining notes are on the crystal's structure and ground state.", "r²SCAN puts the magnetic metals Cr, Fe and Co too low in energy beside many of their compounds, so this crystal's energy above the hull may be too high."], "caution": "The crystal's structure or ground state is in some doubt; see the notes after the results.", "values": {"mean_charges_e": {"Co": 0.52, "S": -0.59}, "charges_of_unlike_sites_e": {"Co1": 0.68, "Co2": 0.5, "S1": -0.53, "S2": -0.61}, "mean_basin_volumes_Å3": {"Co": 10.3, "S": 17.1}}, "structure": {"cell": {"a": 9.724}, "sites": [["Co", "4a", 0, 0, 0], ["Co", "32f", 0.3738, 0.3738, 0.3738], ["S", "8c", 0.25, 0.25, 0.25], ["S", "24e", 0.2387, 0, 0]], "relaxed_in": "r²SCAN", "starting_structure": "a measured one from the Crystallography Open Database"}, "ground_state": {"method": "r²SCAN", "program": "our DFT code", "energy_above_hull_meV_per_atom": 50, "magnetic_order": "antiferromagnetic", "kind_of_order_is_decided_in_this_method": false}, "notes_on_the_results": {"notes": ["The remaining notes are on the crystal's structure and ground state.", "Its volume ends 6% smaller than in the measured structure from which it began, which is beyond the usual error.", "An atom of Co has a shortest bond of 2.32 Å, against 2.48 in the starting structure. So it may have ended in a lower spin state than the real crystal's, and then the structure, moments and gap aren't the real one's.", "Learned potentials relaxed some other structures of this formula and put them higher, and DFT didn't calculate them, so one may still be lower.", "The magnetic order is undecided, since the lowest states are too close to rank with confidence. DFT often gives a metal weak moments that the real one lacks, so this one's may not be real."]}, "run_times": {"this_property": ["Our DFT code, r²SCAN single point with Bader charges (17 atoms, 7×7×7 k-mesh, spin-polarised): 66 s on 16 vCPUs (AMD EPYC)."]}}